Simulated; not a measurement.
{"formula": "MgRhSn", "space_group": "F-43m", "property": "optical response and colour of a metal", "method": {"name": "r²SCAN", "program": "dft", "known_error": "In our tests on 21 metals, its reflectance near 633 nm missed the measured one by 4 percentage points in the median, but by 19 to 28 in copper, TiN and AuAl₂, and in an earlier test by 38 in VN."}, "notes": ["The spectrum is that of independent particles, without local fields or spin–orbit coupling. The free electrons' damping isn't calculated, but taken as 0.1 eV. The transitions between bands are smeared by 0.1 eV, and their lifetimes, which would smooth peaks and dips, are left out.", "A reflectance is a flat surface's at normal incidence, and the colour is that of its mirror reflection in daylight. They and ε are means over polarisations. The film is free-standing and has that mean ε, and the sunlight is AM1.5G. The sphere is far smaller than the wavelength, and a value for a range is a mean over photon energy.", "The lowest plasmon is taken as the first energy at which ε₁ rises through zero with an ε₂ under 2, or under 5 if that zero is sharp. The strongest peak of energy loss can lie far higher. Over 8 eV ε₁ often grazes zero, so the plasmon can be many eV wide, and another zero could have counted. Its energy hasn't been tested against measurement."], "caution": "The crystal's structure or ground state is in some doubt; see the notes after the results.", "values": {"unscreened_plasma_energy_of_free_electrons_eV": 6.91, "lowest_plasmon_eV": 14.68, "interband_onset_eV": null, "reflectance_percent": {"450 nm": 51, "550 nm": 58, "633 nm": 63, "650 nm": 65}, "permittivity_at_633_nm": {"ε1": -8.0, "ε2": 9.8}, "interband_ε2": {"0.5 eV": 28, "0.75 eV": 43, "1 eV": 28, "1.25 eV": 14, "1.5 eV": 7.9, "2 eV": 9.2, "3 eV": 7.9, "5 eV": 4.3}, "plasmonic_quality_−ε1/ε2_at_633_nm": 0.82, "colour_CIELAB": {"L*": 81, "a*": 1, "b*": 6, "C*": 6}, "sunlight_absorbed_by_an_opaque_piece_percent": 28, "daylight_through_a_10_nm_film_percent": 39, "absorption_of_a_small_sphere_in_water_um2_per_um3": {"400 to 700 nm": 28, "700 to 1350 nm": 3.7}, "mean_interband_ε2_from_800_to_2500_nm": 26}, "structure": {"cell": {"a": 6.218}, "sites": [["Mg", "4a", 0, 0, 0], ["Rh", "4c", 0.25, 0.25, 0.25], ["Sn", "4b", 0.5, 0.5, 0.5]], "relaxed_in": "r²SCAN", "starting_structure": "a calculated one from the Alexandria database"}, "ground_state": {"method": "r²SCAN", "program": "dft", "energy_above_hull_meV_per_atom": 46, "magnetic_order": "none"}, "notes_on_the_results": {"notes": ["The mean ε₁ first rises through zero at 3.86 eV, but with an ε₂ of 4.6 that is too damped to count as a plasmon. With such a loss a zero counts only if its width is under a fifth of its energy, and this one's width is 1.01 eV. The lowest zero that is sharp, or has little loss, is the plasmon at 14.68 eV.", "Up to 8 eV, the mean ε₂ of the transitions between bands has local peaks of 48 at 0.7 eV, 9.3 at 2.2 eV, 7.6 at 4.3 eV and 7.3 at 7.5 eV. It is already over 1 at 0.3 eV, the lowest energy that is looked at, so no onset is given. A clear window, in which it stays under 1 just above the plasmon, is looked for only where the plasmon lies under 5 eV.", "Between 0.5 and 5 eV, a small sphere of it in water absorbs with its most prominent peak at 3.63 eV, where its cross-section for each volume is 78 μm² per μm³ and ε is −2.1 + 4.5i. By 5 eV that cross-section has risen further, to 103. The sphere's plasmon needs ε₁ near −3.5 and a small ε₂.", "The remaining notes are on the crystal's structure and ground state.", "Another structure of this formula, one from Alexandria in space group P4/nmm, lies 35 meV per atom below the crystal."]}, "run_times": {"this_property": ["r²SCAN single point with independent-particle optics (3 atoms, 1,024 k-points, 46 bands, k·p interpolation between the k-points): 12 s on 4 vCPUs (AMD EPYC)."]}}